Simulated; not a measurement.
{"material": "amorphous As₂₇Ge₁₅Se₄₃Te₁₅", "family": "infrared chalcogenide glasses", "design": {"base": "Se", "second": "Ge", "second_percent": 15, "third": "As", "third_percent": 27, "fourth": "Te", "fourth_percent": 15}, "nominal_atomic_percent": {"As": 27.0, "Ge": 15.0, "Se": 43.0, "Te": 15.0}, "method": "One cell of this glass, which learned potentials quenched from the melt and DFT then relaxed. One cell's values scatter about the glass's. The melts were cooled under a load, which was chosen to bring six trial glasses near their measured densities. So fast a quench leaves more disorder than a real glass has, and the composition may really crystallise or unmix. VASP then calculated the cells in r²SCAN+rVV10 at one k-point, without spin. A cell counts as relaxed if no force is over 0.15 eV/Å. A learned potential proposes how the ions follow a strain or a field, and directions in which it slides are pinned. That can leave one cell's modulus a fifth too high. The moduli are Voigt's averages, an upper bound. Neighbours are counted within 0.4 Å of the sum of their covalent radii but not across four-membered rings, and their means are over the atoms. The mean bond length averages each kind of bond's median. The formation energy is from the elements' crystals and molecules, whose runs had their own cutoff and k-meshes, with no correction. The electrons' responses are plain r²SCAN's. The spectrum is of independent electrons on a finer mesh, with the empty bands raised by HSE06's shift. Tauc's line is fitted where α is 100,000 to 400,000 per cm. The index is at 1550 nm, from that spectrum alone. The index leaves out the defects' absorption, below the Tauc gap or under 0.25 eV in r²SCAN. A nearly gapless cell's index can be a fifth from the others'.", "check_against_measurements": {"summary": "Against measurements on chalcogenide films and glasses, this method's mean error, and its root-mean-square error in a change, were: density 3% low and 4% (32 cases, and 1 with no value); Young's modulus 14% low and 20% (32 cases); index 7% high and 11% (18 cases); dielectric constant κ 4% high and 24% (8 cases, and 2 with no value); Tauc gap 22% low and 29% (27 cases). Over amorphous materials of all sorts, they were 1% high and 2% for 50 bond lengths, and 1% high and 13% for 53 coordination numbers. Between like materials the Tauc gap did no better than predicting no change. There were too few cases to judge dielectric constant κ. No formation energy or thermal conductivity was compared.", "properties": {"density": {"bar": "met", "least_change_taken_as_resolved": "10%"}, "Young's modulus": {"bar": "missed, with an error in a change of 20%, against a bar of 13% and 44% for predicting no change", "least_change_taken_as_resolved": "22%"}, "refractive index": {"bar": "missed, with an error in a change of 11%, against a bar of 3.5% and 22% for predicting no change", "least_change_taken_as_resolved": "13%"}, "mean bond length": {"bar": "missed, with an error in a change of 2.7% among films, against a bar of 2% and 22% for predicting no change", "least_change_taken_as_resolved": "4%"}, "mean coordination number": {"bar": "missed, with an error in a change of 13% (15% among films), against a bar of 10% and 69% for predicting no change", "least_change_taken_as_resolved": "17%"}}, "failed": {"Tauc gap, between like materials": "an error in a change of 29%, against a bar of 9% and 24% for predicting no change"}}, "atoms_in_the_cell": {"As": 26, "Ge": 15, "Se": 42, "Te": 15}, "density_g_per_cm3": 4.469, "youngs_modulus_gpa": 16.686, "mean_coordination": 2.571, "mean_bond_length_angstrom": 2.459, "formation_energy_ev_per_atom": -0.075, "bulk_modulus_gpa": 12.476, "shear_modulus_gpa": 6.533, "failures": [], "structure_from_the_learned_potential": {"cubic_cell_side_angstrom": 14.389, "positions_angstrom": {"As": [[0.776, 11.658, 2.193], [5.76, 4.136, 7.808], [1.009, 1.128, 1.474], [6.929, 0.643, 4.951], [13.25, 12.439, 0.77], [13.705, 8.817, 10.206], [11.318, 9.775, 12.475], [13.986, 12.973, 3.944], [13.517, 5.18, 3.014], [3.769, 9.757, 12.125], [5.192, 12.07, 9.361], [11.16, 0.964, 10.012], [13.451, 2.347, 12.448], [3.061, 0.551, 12.54], [0.614, 8.216, 12.294], [10.358, 2.256, 13.817], [4.823, 0.286, 3.681], [2.768, 6.763, 3.605], [4.292, 2.715, 3.932], [1.849, 3.267, 4.187], [5.144, 6.103, 12.936], [13.013, 3.747, 1.062], [3.789, 2.906, 12.6], [11.259, 13.381, 11.511], [1.667, 14.016, 4.837], [13.255, 0.134, 2.126]], "Ge": [[4.281, 5.62, 1.995], [6.434, 8.072, 3.338], [8.668, 7.23, 12.545], [12.28, 12.145, 9.579], [13.925, 7.46, 6.823], [8.819, 11.934, 9.227], [7.775, 1.065, 1.492], [8.89, 5.004, 9.445], [8.139, 6.18, 6.101], [0.787, 0.899, 13.436], [9.592, 13.103, 3.384], [2.267, 4.353, 11.289], [3.67, 1.984, 9.305], [11.507, 5.537, 7.156], [10.801, 13.144, 6.524]], "Se": [[11.624, 7.895, 7.227], [2.694, 14.388, 10.192], [4.266, 8.504, 4.278], [13.726, 5.092, 6.449], [0.901, 7.702, 8.785], [7.492, 12.761, 4.36], [8.983, 12.608, 11.48], [14.37, 11.11, 9.9], [12.29, 3.158, 3.282], [11.066, 4.538, 14.283], [8.057, 2.19, 3.518], [14.177, 13.149, 13.082], [10.718, 10.875, 5.776], [3.577, 10.347, 9.769], [10.166, 8.245, 11.032], [8.183, 8.265, 4.932], [6.866, 10.099, 2.155], [4.25, 3.282, 1.604], [3.344, 6.628, 0.046], [10.706, 10.57, 8.739], [9.601, 7.427, 0.366], [6.995, 10.498, 8.879], [9.97, 4.779, 5.529], [6.62, 6.065, 2.129], [7.976, 2.653, 14.178], [9.853, 2.292, 11.447], [4.852, 1.918, 7.252], [1.579, 10.273, 13.035], [12.808, 13.598, 7.719], [8.898, 13.819, 7.811], [8.146, 6.984, 8.349], [5.616, 0.093, 1.423], [9.467, 13.781, 1.132], [10.827, 0.257, 4.731], [1.92, 3.552, 9.079], [6.255, 4.889, 5.537], [11.224, 4.633, 9.321], [7.865, 3.121, 8.44], [10.761, 11.072, 3.373], [5.354, 2.662, 10.854], [13.517, 1.477, 10.24], [8.161, 5.058, 11.717]], "Te": [[0.569, 9.187, 5.213], [3.713, 6.461, 10.786], [6.388, 8.4, 12.699], [4.561, 12.188, 6.788], [9.523, 9.949, 0.009], [11.714, 7.047, 3.273], [1.801, 12.499, 6.981], [0.744, 1.768, 6.023], [14.376, 4.806, 12.4], [2.646, 5.26, 5.752], [5.015, 11.8, 13.279], [13.786, 8.726, 2.661], [4.476, 10.469, 1.243], [2.54, 13.387, 1.417], [12.86, 8.112, 13.797]]}}, "structure_relaxed_by_dft": {"cubic_cell_side_angstrom": 14.537, "positions_angstrom": {"As": [[0.62, 11.694, 2.386], [5.917, 3.992, 7.932], [1.134, 0.978, 1.516], [6.969, 0.813, 4.819], [13.242, 12.592, 1.031], [13.814, 9.236, 10.248], [11.388, 9.908, 12.504], [14.154, 13.154, 4.142], [13.613, 5.225, 2.987], [3.869, 9.891, 12.322], [5.324, 12.208, 9.492], [11.35, 1.232, 9.972], [13.608, 2.232, 12.649], [3.021, 0.354, 12.605], [0.638, 8.506, 12.266], [10.464, 2.057, 13.839], [4.827, 0.368, 3.609], [2.757, 6.988, 3.557], [4.273, 2.806, 3.947], [1.813, 3.271, 4.152], [5.282, 6.122, 13.115], [13.018, 3.552, 1.237], [3.79, 2.705, 12.767], [11.331, 13.82, 11.483], [1.731, 14.217, 4.926], [13.484, 0.175, 2.287]], "Ge": [[4.281, 5.807, 2.007], [6.526, 8.107, 3.457], [8.77, 7.292, 12.598], [12.419, 12.529, 9.627], [13.948, 7.679, 6.89], [8.96, 12.173, 9.301], [7.783, 0.978, 1.325], [8.958, 5.032, 9.547], [8.176, 6.117, 6.195], [0.757, 0.709, 13.628], [9.615, 13.262, 3.426], [2.367, 4.229, 11.431], [3.751, 1.861, 9.421], [11.574, 5.703, 7.196], [10.921, 13.418, 6.546]], "Se": [[11.623, 8.067, 7.239], [2.673, 14.414, 10.227], [4.345, 8.579, 4.369], [13.823, 5.295, 6.573], [0.81, 8.062, 8.803], [7.476, 13.008, 4.368], [9.105, 12.889, 11.546], [14.515, 11.538, 10.128], [12.597, 3.144, 3.561], [10.917, 4.238, 0.283], [8.125, 2.237, 3.275], [14.057, 13.183, 13.437], [10.853, 11.119, 5.887], [3.75, 10.459, 9.938], [10.178, 8.412, 11.055], [8.236, 8.24, 5.097], [7.088, 10.116, 2.287], [4.071, 3.467, 1.662], [3.428, 6.746, 14.53], [10.899, 10.86, 8.849], [9.778, 7.46, 0.24], [7.167, 10.694, 8.941], [10.064, 4.777, 5.628], [6.631, 6.097, 2.244], [8.041, 2.202, 13.879], [10.499, 2.804, 11.539], [5.024, 1.761, 7.399], [1.644, 10.513, 13.107], [12.945, 13.913, 7.718], [9.036, 14.065, 7.872], [8.106, 6.947, 8.432], [5.542, 0.209, 1.322], [9.446, 13.792, 1.131], [10.821, 0.355, 4.715], [2.037, 3.482, 9.189], [6.381, 4.684, 5.62], [11.329, 4.862, 9.392], [8.028, 3.046, 8.64], [10.901, 11.298, 3.484], [5.4, 2.456, 11.044], [13.769, 1.282, 10.46], [8.228, 5.103, 11.823]], "Te": [[0.462, 9.326, 5.208], [3.841, 6.34, 10.96], [6.491, 8.462, 12.855], [4.68, 12.262, 6.914], [9.659, 9.982, 14.494], [11.773, 7.046, 3.271], [1.921, 12.593, 6.99], [0.827, 1.828, 6.13], [0.052, 4.671, 12.506], [2.554, 5.354, 5.62], [5.199, 11.864, 13.502], [13.81, 8.775, 2.682], [4.728, 10.576, 1.345], [2.51, 13.262, 1.564], [13.01, 8.237, 13.742]]}}, "run_times": ["melt and quench on a learned NEP in LAMMPS, and an anneal on PET-MAD-S 1.6, 6 runs (98 to 102 atoms): 1,166 to 1,223 s each on 4 vCPUs (AMD EPYC).", "r²SCAN+rVV10 relaxation in VASP, 6 runs (98 to 102 atoms): 534 to 2,353 s each on 16 vCPUs (AMD EPYC, Intel Xeon).", "r²SCAN response to a field in VASP, 4 runs (98 to 102 atoms): 2,506 to 2,925 s each on 16 vCPUs (AMD EPYC).", "r²SCAN+rVV10 elastic constants in VASP, 6 runs (98 to 102 atoms): 646 to 1,328 s each on 16 vCPUs (AMD EPYC, Intel Xeon).", "HSE06 levels in VASP, 4 runs (98 to 102 atoms): 155 to 340 s each on 16 vCPUs (AMD EPYC, Intel Xeon).", "r²SCAN optical spectrum in VASP, 4 runs (98 to 102 atoms): 458 to 662 s each on 16 vCPUs (AMD EPYC).", "r²SCAN+rVV10 force constants in VASP, 3 runs (98 to 102 atoms): 566 to 833 s each on 16 vCPUs (AMD EPYC, Intel Xeon)."]}